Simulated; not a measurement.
{"formula": "Li2SrPbO4", "space_group": "I-42m", "property": "refractive index and optical absorption", "method": {"name": "r²SCAN by independent particles, moved to HSE06's gap, without excitons, local fields, phonons or spin–orbit coupling", "program": "dft", "known_error": "In our tests on 54 crystals with direct gaps over 1.2 eV, it missed the refractive index measured below the gap by 3% on average, while Abbe numbers were about a quarter too high, and absorption near the edge was often only half the measured."}, "notes": ["If p, d or f levels of Pb form a band edge, spin–orbit coupling mixes them, which can shrink the spread between polarisations.", "The onsets share the error of HSE06's gap. In our tests on 150 semiconductors to which it gave 1 to 4 eV, HSE06 missed the measured gap by 0.3 eV on average, and was up to about 1 eV too narrow in ionic ones.", "The remaining notes are on the crystal's structure and ground state.", "The gap in r²SCAN is typically 20 to 30% too narrow, by our tests."], "structure": {"cell": {"a": 5.496, "c": 6.965}, "sites": [["Li", "4d", 0, 0.5, 0.25], ["Sr", "2a", 0, 0, 0], ["Pb", "2b", 0, 0, 0.5], ["O", "8i", 0.218, 0.218, 0.3274]], "relaxed_in": "r²SCAN", "starting_structure": "a calculated one, made by putting other elements into a structure from the Materials Project or the Crystallography Open Database and relaxing it with the learned potential PET-OMat"}, "values": {"refractive_index_at_long_wavelengths": 1.99, "electronic_permittivity": 3.97, "refractive_index_at_589_nm": 2.09, "refractive_index_at_589_nm_by_polarisation": {"across c": 2.08, "along c": 2.1}, "birefringence_at_long_wavelengths": 0.025, "birefringence_at_589_nm": 0.023, "abbe_number": 12, "onset_of_direct_absorption_at_1_per_μm_eV": 3.1, "onset_above_band_gap_eV": 0.01, "onset_of_direct_absorption_at_10_per_μm_eV": 3.43, "direct_absorption_at_589_nm_per_μm": 0, "efficiency_of_an_ideal_solar_cell_0.5_μm_thick_by_direct_absorption_percent": 3.5}, "ground_state": {"method": "r²SCAN", "program": "dft", "energy_above_hull_meV_per_atom": 27, "magnetic_order": "none"}, "notes_on_the_results": {"notes": ["Every transition is moved up by 0.99 eV, which makes the least direct gap 3.09 eV, as in HSE06. That is also its band gap.", "The transition across r²SCAN's least direct gap, at Γ, is allowed: its Kane energy 2|p|²/m is 1.98 eV, as a mean over polarisations (3.0 across c and 0.00 along c). That is summed over the 2 transitions within about 0.03 eV of the lowest.", "Some polarisation reaches 1 per μm at 3.09 eV, and at 3.29 eV all of them do, a spread of 0.20 eV. By axis, it is first reached at 3.09 eV across c and 3.29 eV along c.", "Up to 10 eV, the mean ε₂, smoothed by 0.1 eV, has peaks of 4.5 at 4.7 eV, 1.9 at 6.0 eV, 1.9 at 6.8 eV and 3.9 at 9.0 eV.", "Sunlight (AM1.5G) offers 1.4 mA/cm² above the band gap of 3.09 eV, of which a film 500 nm thick on a mirror, with no reflection at its front, absorbs 1.4. With only the radiative loss of a perfect absorber with that gap, a film's efficiency would be 3.5%."]}, "run_times": {"this_property": ["HSE06 single point with band energies (8 atoms, 5×5×5 k-mesh, bands at 4 k-points): 14 s on 16 vCPUs (Intel Xeon 6975P-C).", "r²SCAN single point with independent-particle optics (8 atoms, 144 k-points, 72-point k-mesh for the optics, 56 bands, k·p interpolation between the k-points): 17 s on 4 vCPUs (Intel Xeon).", "r²SCAN single point with independent-particle optics (8 atoms, 144 k-points, 1 k-point for the optics, 17 empty bands): 9 s on 4 vCPUs (Intel Xeon).", "Together these used 5.5 vCPU-minutes."]}}